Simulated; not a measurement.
{"formula": "Sn5Sb4Se", "space_group": "I4/mmm", "property": "optical response and colour of a metal", "method": {"name": "r²SCAN+rVV10", "program": "dft", "known_error": "In our tests on 21 metals, its reflectance near 633 nm missed the measured one by 4 percentage points in the median, but by 19 to 28 in copper, TiN and AuAl₂, and in an earlier test by 38 in VN."}, "notes": ["The spectrum is that of independent particles, without local fields or spin–orbit coupling. The free electrons' damping isn't calculated, but taken as 0.1 eV. The transitions between bands are smeared by 0.1 eV, and their lifetimes, which would smooth peaks and dips, are left out.", "A reflectance is a flat surface's at normal incidence, and the colour is that of its mirror reflection in daylight. They and ε are means over polarisations. The film is free-standing and has that mean ε, and the sunlight is AM1.5G. The sphere is far smaller than the wavelength, and a value for a range is a mean over photon energy.", "The lowest plasmon is taken as the first energy at which ε₁ rises through zero with an ε₂ under 2, or under 5 if that zero is sharp. The strongest peak of energy loss can lie far higher. Over 8 eV ε₁ often grazes zero, so the plasmon can be many eV wide, and another zero could have counted. Its energy hasn't been tested against measurement."], "values": {"unscreened_plasma_energy_of_free_electrons_eV": 6.74, "least_unscreened_plasma_energy_over_polarisations_eV": 6.15, "polarisation_of_plasmon_and_onset": "across c", "lowest_plasmon_eV": 14.95, "interband_onset_eV": null, "reflectance_percent": {"450 nm": 78, "550 nm": 79, "633 nm": 78, "650 nm": 78}, "permittivity_at_633_nm": {"ε1": -28, "ε2": 29}, "interband_ε2": {"0.5 eV": 102, "0.75 eV": 57, "1 eV": 44, "1.25 eV": 49, "1.5 eV": 46, "2 eV": 27, "3 eV": 9.2, "5 eV": 2.6}, "plasmonic_quality_−ε1/ε2_at_633_nm": 0.95, "colour_CIELAB": {"L*": 91, "a*": 0, "b*": 0, "C*": 0}, "sunlight_absorbed_by_an_opaque_piece_percent": 21, "daylight_through_a_10_nm_film_percent": 13, "width_of_hyperbolic_range_eV": 0.0, "absorption_of_a_small_sphere_in_water_um2_per_um3": {"400 to 700 nm": 7.7, "700 to 1350 nm": 2.4}, "mean_interband_ε2_from_800_to_2500_nm": 56}, "structure": {"cell": {"a": 4.294, "c": 30.409}, "sites": [["Sn", "2a", 0, 0, 0], ["Sn", "4e", 0, 0, 0.2007], ["Sn", "4e", 0, 0, 0.4012], ["Sb", "4e", 0, 0, 0.0994], ["Sb", "4e", 0, 0, 0.3007], ["Se", "2b", 0, 0, 0.5]], "relaxed_in": "r²SCAN+rVV10", "starting_structure": "a calculated one from the Alexandria database"}, "ground_state": {"method": "r²SCAN+rVV10", "program": "dft", "energy_above_hull_meV_per_atom": 25, "magnetic_order": "none"}, "notes_on_the_results": {"notes": ["The free electrons' plasma energy is 6.74 eV (7.0 across c and 6.1 along c). The plasmon is given for light polarised across c, where the crystal conducts best. With the transitions between bands, the lowest plasmon lies at 14.95 eV, where that polarisation's ε₁ rises through zero and ε₂, with the free electrons' part, is 0.24.", "Up to 8 eV, the mean ε₂ of the transitions between bands has a local peak of 5.5 at 6.2 eV. For light polarised across c, the ε₂ of the transitions between bands is already over 1 at 0.3 eV, the lowest energy that is looked at, so no onset is given. A clear window, in which it stays under 1 just above the plasmon, is looked for only where the plasmon lies under 5 eV.", "At 633 nm, depending on the polarisation, it reflects 79% across c and 77% along c, a contrast of 2 points.", "Between 0.5 and 5 eV, a small sphere of it in water absorbs with its most prominent peak at 4.76 eV, where its cross-section for each volume is 238 μm² per μm³ and ε is −3.5 + 1.8i. The sphere's plasmon needs ε₁ near −3.5 and a small ε₂."]}, "run_times": {"this_property": ["r²SCAN+rVV10 single point with independent-particle optics (10 atoms, 200 k-points, 152 bands, k·p interpolation between the k-points): 2.2 min on 4 vCPUs (AMD EPYC)."]}}